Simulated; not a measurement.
{"formula": "BaSb2O6", "space_group": "P-31m", "property": "point defect", "of": {"defect": "Co on Sb's site"}, "method": {"name": "r²SCAN supercell at one k-point, searched from several starting structures in PBEsol, relaxed in VASP, given its energies by single points in our DFT code, corrected for its size, and set against HSE06's band edges", "program": "VASP 6.6.1 for the supercells' structures, with our DFT code for their energies, our DFT code for the band edges and the permittivity, and pydefect 0.10.1 for the correction", "known_error": "Twenty-nine levels of Ti to Cu, nearly all in tetrahedral semiconductors, were 0.2 eV from measured ones on average, but both in gaps of over 3.5 eV were 0.8 too high; formation energies were 0.5 eV off for Schottky and Frenkel pairs, nearly all in halides, and a like calculation of neutral oxygen vacancies was 0.8 eV off. All those tests but the oxygen vacancies' had VASP's energies for the supercells, and not our DFT code's. The cells weren't relaxed again in our DFT code, which would usually change the energies only slightly. A capture's relaxation and emission peak are more sensitive to that."}, "notes": ["Charges from +2 to −4 were calculated, in a supercell of 72 atoms whose images lie 10.6 Å apart. There, at one mean-value k-point, away from Γ, VASP relaxed 29 defect structures with PBEsol, and then, with r²SCAN, the best at each charge that the defect held. A relaxation stops, often at its first step in the second functional, once it is predicted to gain under 4 meV more in the first or 8 meV in the second, and that gain is counted. One that runs out of steps may have up to 50 meV left. The size correction (after Kumagai and Oba) uses a static permittivity of 7.7 to 10.1 by axis.", "The remaining notes are on the crystal's structure and ground state.", "The gap in r²SCAN is typically 20 to 30% too narrow, by our tests."], "caution": "Some of these results are doubtful; see the notes after them.", "structure": {"cell": {"a": 5.323, "c": 5.808}, "sites": [["Ba", "1a", 0, 0, 0], ["Sb", "2d", "1/3", "2/3", 0.5], ["O", "6k", 0.3851, 0, 0.6928]], "relaxed_in": "r²SCAN", "starting_structure": "a measured one from the Crystallography Open Database"}, "values": {"host_band_gap_eV": 4.83, "stable_charges": [1, 0, -1, -2], "further_charges_may_be_stable": true, "transition_levels": [{"charges": "+1/0", "above_valence_band_eV": 1.16, "below_conduction_band_eV": 3.67}, {"charges": "0/-1", "above_valence_band_eV": 2.4, "below_conduction_band_eV": 2.43}, {"charges": "-1/-2", "above_valence_band_eV": 3.83, "below_conduction_band_eV": 1.0}], "formation_energy_with_fermi_level_at_valence_band_top_eV": {"+2": 1.33, "+1": 0.86, "0": 2.02, "-1": 4.42, "-2": 8.25}, "formation_energy_with_fermi_level_in_mid_gap_eV": 2.0, "growth_for_these_energies": {"favours_the_defect": "most", "chemical_potentials_from_elements_at_0_K_eV": {"Co": -1.84, "Sb": -3.46}, "in_equilibrium_with": ["O₂ gas at 1000 K and 1 bar", "solid BaCo₃O₆ (structure by analogy)", "solid Ba₂CoSbO₆ (structure by analogy)"]}, "unpaired_electrons": {"+1": 3, "0": 2, "-1": 1, "-2": 0}, "capture_of_a_carrier": {"charge_before": 0, "captures": "electron", "zero_phonon_line_eV": 2.43, "relaxation_energy_eV": 0.79, "mean_phonon_energy_meV": 64, "huang_rhys_factor": null, "classical_barrier_to_nonradiative_capture_eV": null, "emission_peak_if_radiative_eV": 1.64, "emission_width_at_300_K_eV": 0.58}}, "ground_state": {"method": "r²SCAN", "program": "our DFT code", "energy_above_hull_meV_per_atom": 0, "magnetic_order": "none"}, "notes_on_the_results": {"notes": ["Aligned by the mean electrostatic potential, HSE06's valence-band top lies 0.80 eV below r²SCAN's, and its conduction-band bottom 0.31 eV above r²SCAN's, whose gap is 3.72 eV with the supercell's settings. These values leave out spin–orbit coupling, which hardly changes the ground state's gap. Unless it is said below, a deep level stays put while those edges move, so its depth changes by that edge's shift.", "The formation energies and levels are from single points in our DFT code with r²SCAN, at the same k-point, on the structures that VASP relaxed: the perfect cell's and the defect's at charges of +2, +1, 0, −1 and −2. The elements' energies are our DFT code's too, as the chemical potentials are. The structures, the spins, the orbitals that decide which states count and the relaxation that follows a capture are VASP's. So are r²SCAN's own gap and band edges above, and the energy by which the perfect crystal traps a carrier, which therefore compares only roughly with the energies here.", "At a charge of −2, it has 6 O at 1.94 Å, where Sb had 6 O at 2.00 Å. At a charge of −1, with one unpaired electron and 81% of the atoms' spin on one Co, it has 6 O at 1.84 to 1.92 Å, where Sb had 6 O at 2.00 Å. At a charge of 0, with two unpaired electrons and 75% of the atoms' spin on one Co, it has 6 O at 1.86 Å, where Sb had 6 O at 2.00 Å. At a charge of +1, with three unpaired electrons and 59% of the atoms' spin on one Co, it has 6 O at 1.84 Å, where Sb had 6 O at 2.00 Å.", "At a charge of 0 the defect can capture an electron from the conduction-band bottom, which frees 2.43 eV. The atoms then move, by 1.9 amu^½ Å in mass-weighted distance, and give 0.79 eV to phonons, so the emission peaks at 1.64 eV. Of that relaxation, 0.38 eV is the correction for the cell's size, mostly for the ions' polarisation beyond it. The motion and its forces are only those within the cell. By the forces that set off that motion, the phonons' mean energy is 64 meV. That makes the band 0.53 eV wide at half its height in the cold, and 0.58 eV at 300 K. The classical barrier to capture and the Huang–Rhys factor are too sensitive to the small forces that were left on the initial structure to be given. Any error in HSE06's gap passes into these energies. Stiff modes rule the phonons' mean energy, so a Huang–Rhys factor made from it would be a lower bound. This isn't the light of a transition within Co's own d or f shells, which wasn't calculated. In our tests in GaN, this method's emission peaks were 0.15 to 0.9 eV too low.", "Where Co has a partly filled d or f shell, its levels are less sure, since r²SCAN misplaces such a shell. At a charge of +2 a state with two unpaired electrons lay lowest in PBEsol, but had some of its charge in a band. So the one that was kept, with no unpaired electrons, may be an excited state, and that charge more stable than it seems.", "O₂ is taken as no richer than at 1000 K and 1 bar, and all else is at 0 K. With the Fermi level less than 0.71 eV below the conduction-band bottom its energy is below zero, so it would form until it had pushed the Fermi level back.", "By this method, the last hole at a charge of +1 is bound hardly more deeply, if at all, than one that traps itself in the perfect crystal, which gains 1.00 eV with its self-interaction avoided. So it may belong or pass to the host, and that charge may not be stable. Only the nearest neighbours are listed, so longer bonds may be left out. HSE06 often makes so wide a gap too narrow, by a few tenths of an eV or, in the widest, by over 2 eV, so levels may lie further from one edge or both than is given, and one just inside the true gap may be missed. The edges' error also passes into the formation energies of charged states, and of those with a shallow or localised carrier.", "The remaining notes are on the crystal's structure and ground state.", "Learned potentials relaxed some other structures of this formula and put them higher, and DFT didn't calculate them, so one may still be lower."]}, "run_times": {"this_property": ["Our DFT code, r²SCAN single point, 7 runs: from 6 s (9 atoms, 81 k-points) to 2.5 min (72 atoms, 1 k-point, spin-polarised) on 4 vCPUs, summing to 8.2 min.", "Our DFT code, HSE06 single point with band energies (9 atoms, 4×4×4 k-mesh, bands at 2 k-points): 26 s on 16 vCPUs (AMD EPYC).", "Our DFT code, r²SCAN single point with band energies (9 atoms, 180 k-points, bands at 4 k-points): 10 s on 4 vCPUs (AMD EPYC).", "Our DFT code, r²SCAN DFPT Γ-point phonons, permittivity and Born charges with their ground state (9 atoms, 81 k-points, further k-points of its own for the field's response): 18 s on 16 vCPUs (AMD EPYC).", "pydefect, finite-size charge corrections, 33 runs: 2 to 4 s each on 4 vCPUs (AMD EPYC), summing to 97 s.", "Its runs, timed or not, include those on the perfect crystal, and any on an element, but not those behind its hull of competing phases."]}}